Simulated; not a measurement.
{"material": "amorphous B₂O₃ on Ge", "family": "amorphous insulators on silicon, germanium and other cubic channels", "design": {"channel": "Ge", "host": "B", "guest": null, "share": 0.1, "nitrogen": 0}, "what": "one periodic stack of amorphous B₂O₃ and Ge(001), with two interfaces", "formula": "B64Ge88O112", "method": "A stack is periodic, with two abrupt interfaces on Ge(001), and has no native oxide, interlayer, hydrogen or fixed charge. The insulator has just enough extra anions to take the electrons of the faces' cut bonds. The insulator was melted and quenched between the faces by the learned potential PET-MAD, with every mass set to 25 u, under restraints that keep the channel whole, its back bonds free of anions, the anions apart and the film unpolarised. Then r²SCAN relaxed it for up to about eight steps at one k-point, with the channel's inner planes held, and lined up the two sides by the potentials at their atoms. The insulator's edges are medians over 6 cells of the glass alone, which PET-MAD quenched and r²SCAN relaxed. They are from PBE0 with 1/ε∞ of exact exchange, in one snapshot of PET-MAD's zero-point and 300 K vibrations. The channel's edges are HSE06's at r²SCAN's lattice, with the valence edge raised as spin–orbit coupling raises r²SCAN's. The code is our DFT code, but for the channel's lattice and spin–orbit shift and the glass's ε∞, which are VASP's.", "check_against_measurements": {"summary": "This method failed its check, against internal photoemission from one group on 12 channels and photoemission from seven groups on silicon. Between channels, a change in the insulator's conduction edge over the channel's valence edge was 0.68 eV off (root mean square), where 0.5 was allowed and predicting no change gives 0.70. A change of insulator was 0.69 eV off for electrons, against 0.64, and 0.87 for holes, against 0.92. Without silica, both were about twice as far off as predicting no change. Against internal photoemission, the conduction edges of insulators other than silica lay 0.5 eV too low on silicon, on average, and 0.5 eV too high on germanium. Barriers for holes were 0.7 eV too high on average, and Al₂O₃'s and HfO₂'s on silicon 0.9 to 2.3 eV too high. Nine of the alloy channels weren't compared, SiGe among them. The channel's gap, which the barrier for electrons subtracts, is unchecked, as are the density, the permittivity and the bonds.", "properties": {}}, "caveats": ["The potential feels no long-range field, and it sets where the ions near the interface end up, and so the interface's dipole. Melting eight pairs again in r²SCAN moved their mean barriers by up to 0.7 eV, and the standard errors leave that out.", "A stack has a gap if r²SCAN gives it over 0.3 eV at its one k-point. The others are averaged in, and the mean is unsound if they are the majority.", "By our own rule, a cell is partly crystallised if its cations' strongest Bragg peak is over half a perfect crystal's. Glassy ones have 0.15 to 0.4 of it, and some lie between.", "The hybrid's gaps of these glasses can miss those of real films by about 2 eV either way. Silica's is 9.9 eV against a measured 8.9 (Afanas'ev and Stesmans, 2000)."], "this_stack": {"electron_barrier_ev": 4.717, "hole_barrier_ev": 5.048, "r2scan_gap_at_one_k_point_ev": 0.538}, "mean_of_all_stacks": {"electron_barrier_ev": 5.147, "hole_barrier_ev": 4.619, "percent_with_a_gap": 80.0}, "partly_crystallised": false, "strongest_bragg_peak_of_the_cations": 0.121, "mean_atom_of_the_channel_faces": {"bonds_to_insulator_anions": 2.0, "bonds_to_insulator_cations": 0.0, "bonds_along_the_face": 0.0, "share_with_under_four_bonds": 0.062}, "largest_force_left_ev_angstrom": 0.085, "quench_ps": 13.8, "structure_from_learned_potential": {"lattice_angstrom": [[11.361, 0.0, 0.0], [0.0, 11.361, 0.0], [0.0, 0.0, 33.581]], "sites_fractional": [["Ge", 0.9661, 0.0085, 0.4403], ["Ge", 0.2617, 0.2724, 0.4202], ["Ge", 0.0245, 0.5285, 0.4192], ["Ge", 0.209, 0.7581, 0.4203], ["Ge", 0.5089, 0.0145, 0.4284], ["Ge", 0.7573, 0.251, 0.4192], ["Ge", 0.4725, 0.4765, 0.4236], ["Ge", 0.7775, 0.7839, 0.4235], ["Ge", 0.1293, 0.3848, 0.3779], ["Ge", 0.3706, 0.1174, 0.382], ["Ge", 0.1003, 0.895, 0.378], ["Ge", 0.3717, 0.6393, 0.3852], ["Ge", 0.6165, 0.371, 0.3809], ["Ge", 0.8881, 0.1225, 0.3808], ["Ge", 0.6297, 0.8923, 0.3815], ["Ge", 0.8718, 0.6299, 0.381], ["Ge", 0.0057, 0.2536, 0.3388], ["Ge", 0.2464, 0.9975, 0.3381], ["Ge", 0.9976, 0.7501, 0.3374], ["Ge", 0.2576, 0.5097, 0.3384], ["Ge", 0.4945, 0.2449, 0.339], ["Ge", 0.7579, 0.0039, 0.3381], ["Ge", 0.5054, 0.754, 0.3411], ["Ge", 0.7468, 0.4991, 0.3403], ["Ge", 0.125, 0.125, 0.296], ["Ge", 0.375, 0.375, 0.296], ["Ge", 0.125, 0.625, 0.296], ["Ge", 0.375, 0.875, 0.296], ["Ge", 0.625, 0.125, 0.296], ["Ge", 0.875, 0.375, 0.296], ["Ge", 0.625, 0.625, 0.296], ["Ge", 0.875, 0.875, 0.296], ["Ge", 0.0, 0.0, 0.2537], ["Ge", 0.25, 0.25, 0.2537], ["Ge", 0.0, 0.5, 0.2537], ["Ge", 0.25, 0.75, 0.2537], ["Ge", 0.5, 0.0, 0.2537], ["Ge", 0.75, 0.25, 0.2537], ["Ge", 0.5, 0.5, 0.2537], ["Ge", 0.75, 0.75, 0.2537], ["Ge", 0.125, 0.375, 0.2114], ["Ge", 0.375, 0.125, 0.2114], ["Ge", 0.125, 0.875, 0.2114], ["Ge", 0.375, 0.625, 0.2114], ["Ge", 0.625, 0.375, 0.2114], ["Ge", 0.875, 0.125, 0.2114], ["Ge", 0.625, 0.875, 0.2114], ["Ge", 0.875, 0.625, 0.2114], ["Ge", 0.0, 0.25, 0.1692], ["Ge", 0.25, 0.0, 0.1692], ["Ge", 0.0, 0.75, 0.1692], ["Ge", 0.25, 0.5, 0.1692], ["Ge", 0.5, 0.25, 0.1692], ["Ge", 0.75, 0.0, 0.1692], ["Ge", 0.5, 0.75, 0.1692], ["Ge", 0.75, 0.5, 0.1692], ["Ge", 0.125, 0.125, 0.1269], ["Ge", 0.375, 0.375, 0.1269], ["Ge", 0.125, 0.625, 0.1269], ["Ge", 0.375, 0.875, 0.1269], ["Ge", 0.625, 0.125, 0.1269], ["Ge", 0.875, 0.375, 0.1269], ["Ge", 0.625, 0.625, 0.1269], ["Ge", 0.875, 0.875, 0.1269], ["Ge", 0.9973, 0.0065, 0.0826], ["Ge", 0.248, 0.2494, 0.0825], ["Ge", 0.0089, 0.4943, 0.0854], ["Ge", 0.2474, 0.7514, 0.086], ["Ge", 0.505, 0.9987, 0.0843], ["Ge", 0.7514, 0.2429, 0.0831], ["Ge", 0.5027, 0.4953, 0.0845], ["Ge", 0.755, 0.745, 0.0847], ["Ge", 0.1185, 0.37, 0.0384], ["Ge", 0.3796, 0.125, 0.0428], ["Ge", 0.1253, 0.8774, 0.0443], ["Ge", 0.3749, 0.6255, 0.0471], ["Ge", 0.6229, 0.3645, 0.0422], ["Ge", 0.8726, 0.1251, 0.0356], ["Ge", 0.6321, 0.8703, 0.0432], ["Ge", 0.8943, 0.6257, 0.0453], ["Ge", 0.9627, 0.2832, 0.9918], ["Ge", 0.2747, 0.976, 0.0051], ["Ge", 0.9982, 0.7662, 0.9996], ["Ge", 0.2537, 0.5044, 0.0042], ["Ge", 0.5097, 0.2313, 0.9965], ["Ge", 0.7759, 0.9609, 0.9975], ["Ge", 0.4818, 0.7624, 0.0052], ["Ge", 0.77, 0.4892, 0.0115], ["O", 0.277, 0.3018, 0.7875], ["B", 0.0534, 0.2606, 0.911], ["B", 0.6316, 0.6804, 0.6239], ["O", 0.25, 0.1768, 0.5233], ["B", 0.1859, 0.9298, 0.4817], ["O", 0.2629, 0.0737, 0.8891], ["O", 0.1419, 0.341, 0.9167], ["B", 0.7317, 0.9527, 0.7548], ["B", 0.6565, 0.0811, 0.7012], ["O", 0.4862, 0.4676, 0.5702], ["O", 0.0295, 0.6637, 0.5534], ["B", 0.9688, 0.0874, 0.6081], ["B", 0.5518, 0.5675, 0.5644], ["B", 0.7895, 0.1305, 0.4906], ["O", 0.1348, 0.6276, 0.4337], ["O", 0.3335, 0.347, 0.5944], ["O", 0.695, 0.8635, 0.5306], ["O", 0.2254, 0.3567, 0.6536], ["O", 0.187, 0.0216, 0.7638], ["B", 0.643, 0.4541, 0.7349], ["B", 0.1669, 0.6784, 0.9432], ["O", 0.0772, 0.4858, 0.7746], ["O", 0.2851, 0.5361, 0.5723], ["O", 0.3306, 0.7377, 0.7595], ["O", 0.6399, 0.533, 0.9316], ["O", 0.5736, 0.1415, 0.7232], ["B", 0.3088, 0.3336, 0.8251], ["B", 0.2079, 0.0217, 0.9227], ["B", 0.0962, 0.7465, 0.572], ["O", 0.9124, 0.1465, 0.6383], ["B", 0.1466, 0.482, 0.741], ["O", 0.4271, 0.8733, 0.4357], ["O", 0.6757, 0.6614, 0.7964], ["O", 0.9174, 0.0865, 0.5712], ["O", 0.7375, 0.4594, 0.6493], ["B", 0.5877, 0.579, 0.7932], ["O", 0.0867, 0.1512, 0.809], ["B", 0.6918, 0.2063, 0.8734], ["O", 0.8536, 0.5601, 0.539], ["B", 0.8146, 0.0467, 0.8487], ["O", 0.1265, 0.3041, 0.5937], ["O", 0.7785, 0.2848, 0.883], ["O", 0.5804, 0.2449, 0.8699], ["B", 0.7821, 0.402, 0.8747], ["O", 0.375, 0.8555, 0.9099], ["O", 0.7206, 0.0879, 0.5954], ["B", 0.5804, 0.8984, 0.5308], ["O", 0.3689, 0.708, 0.8584], ["O", 0.5479, 0.6277, 0.8788], ["B", 0.5523, 0.257, 0.7308], ["B", 0.7018, 0.1455, 0.63], ["O", 0.4649, 0.2727, 0.9477], ["O", 0.3612, 0.409, 0.9833], ["O", 0.0942, 0.3135, 0.522], ["O", 0.6834, 0.4693, 0.8672], ["B", 0.2818, 0.0665, 0.534], ["O", 0.2463, 0.9661, 0.5149], ["O", 0.8686, 0.761, 0.523], ["B", 0.9516, 0.2348, 0.6626], ["B", 0.4672, 0.6467, 0.849], ["B", 0.9172, 0.6623, 0.5389], ["O", 0.4528, 0.6955, 0.4702], ["B", 0.0065, 0.1612, 0.8397], ["O", 0.4537, 0.2925, 0.7505], ["B", 0.4663, 0.0093, 0.8294], ["O", 0.3384, 0.3976, 0.911], ["O", 0.4976, 0.9529, 0.8633], ["O", 0.8232, 0.9279, 0.8441], ["O", 0.0696, 0.7427, 0.9535], ["O", 0.2323, 0.7055, 0.9107], ["O", 0.4575, 0.1286, 0.8258], ["O", 0.8328, 0.9167, 0.7729], ["O", 0.1687, 0.9723, 0.8313], ["O", 0.4827, 0.6003, 0.8119], ["O", 0.8571, 0.3626, 0.4353], ["O", 0.5032, 0.0047, 0.9318], ["O", 0.8583, 0.7474, 0.8132], ["B", 0.2973, 0.6521, 0.582], ["O", 0.2931, 0.1757, 0.7308], ["B", 0.461, 0.8155, 0.4695], ["B", 0.3707, 0.4502, 0.579], ["B", 0.228, 0.9053, 0.6791], ["O", 0.6805, 0.6097, 0.9937], ["O", 0.888, 0.8628, 0.9832], ["B", 0.8933, 0.4089, 0.4709], ["B", 0.9255, 0.5193, 0.8403], ["O", 0.5645, 0.7814, 0.6247], ["O", 0.7068, 0.2662, 0.6315], ["B", 0.5137, 0.6098, 0.4907], ["O", 0.989, 0.2257, 0.9436], ["B", 0.5111, 0.9149, 0.7669], ["O", 0.1253, 0.3959, 0.7146], ["B", 0.8361, 0.8648, 0.8099], ["B", 0.1386, 0.3329, 0.6808], ["O", 0.6295, 0.6039, 0.5927], ["O", 0.2237, 0.3698, 0.8516], ["O", 0.2331, 0.5656, 0.7359], ["B", 0.4528, 0.7875, 0.6111], ["B", 0.6021, 0.0299, 0.9525], ["O", 0.2208, 0.0164, 0.6944], ["B", 0.4873, 0.23, 0.8452], ["O", 0.6575, 0.083, 0.6611], ["B", 0.7705, 0.345, 0.6526], ["B", 0.2271, 0.3343, 0.6136], ["O", 0.7197, 0.7482, 0.4714], ["O", 0.8939, 0.0801, 0.4804], ["O", 0.3715, 0.3674, 0.44], ["O", 0.186, 0.6489, 0.7991], ["B", 0.6117, 0.6129, 0.9605], ["O", 0.8966, 0.1199, 0.8324], ["O", 0.6282, 0.9307, 0.7742], ["O", 0.9769, 0.4949, 0.4682], ["B", 0.173, 0.2432, 0.5024], ["B", 0.2325, 0.0723, 0.7301], ["O", 0.5374, 0.5082, 0.4709], ["B", 0.3635, 0.8096, 0.7292], ["O", 0.7023, 0.9633, 0.9505], ["O", 0.4006, 0.6829, 0.6006], ["O", 0.6342, 0.3411, 0.7201], ["B", 0.2499, 0.6512, 0.7644], ["O", 0.8729, 0.3205, 0.673], ["B", 0.1, 0.5662, 0.8041], ["B", 0.3841, 0.3614, 0.9464], ["B", 0.4604, 0.9365, 0.9011], ["B", 0.099, 0.9165, 0.617], ["B", 0.1487, 0.0519, 0.8005], ["B", 0.6214, 0.5421, 0.8913], ["O", 0.4355, 0.9459, 0.7964], ["O", 0.2959, 0.8194, 0.6959], ["O", 0.2156, 0.8195, 0.4689], ["B", 0.7919, 0.6505, 0.8058], ["B", 0.798, 0.1017, 0.5651], ["O", 0.9649, 0.4026, 0.5673], ["O", 0.2253, 0.0467, 0.961], ["O", 0.7516, 0.1272, 0.5288], ["O", 0.1054, 0.0022, 0.4636], ["B", 0.328, 0.7554, 0.8932], ["O", 0.6986, 0.6603, 0.6569], ["O", 0.8588, 0.3972, 0.9799], ["O", 0.1677, 0.8696, 0.646], ["O", 0.7179, 0.0903, 0.8675], ["O", 0.038, 0.2067, 0.8754], ["O", 0.7124, 0.1815, 0.4637], ["O", 0.9044, 0.8654, 0.4383], ["O", 0.4219, 0.3274, 0.8386], ["O", 0.8423, 0.5426, 0.8115], ["O", 0.5962, 0.4793, 0.7711], ["B", 0.1829, 0.9963, 0.8699], ["O", 0.3677, 0.8593, 0.9903], ["B", 0.0654, 0.3382, 0.5606], ["O", 0.8535, 0.376, 0.5074], ["O", 0.5205, 0.6912, 0.9593], ["O", 0.5479, 0.6288, 0.5291], ["B", 0.3425, 0.2534, 0.757], ["O", 0.6957, 0.5411, 0.7134], ["O", 0.1925, 0.578, 0.964], ["B", 0.4288, 0.97, 0.5777], ["O", 0.2154, 0.7341, 0.5744], ["O", 0.4684, 0.8693, 0.7322], ["O", 0.504, 0.8804, 0.5], ["O", 0.1272, 0.9484, 0.9031], ["B", 0.7605, 0.7884, 0.5079], ["O", 0.3946, 0.8923, 0.6064], ["O", 0.6081, 0.1169, 0.9814], ["O", 0.0725, 0.0332, 0.6162], ["O", 0.0478, 0.8441, 0.589], ["B", 0.714, 0.551, 0.6731], ["B", 0.235, 0.3703, 0.8923], ["O", 0.0654, 0.2393, 0.674], ["O", 0.0371, 0.5614, 0.8386], ["O", 0.5399, 0.9587, 0.5624], ["O", 0.7378, 0.0116, 0.7197], ["O", 0.3554, 0.0575, 0.5658], ["O", 0.1701, 0.2471, 0.4617], ["B", 0.8922, 0.4466, 0.5386], ["O", 0.8929, 0.4495, 0.8716]]}, "structure_after_r2scan": {"lattice_angstrom": [[11.361, 0.0, 0.0], [0.0, 11.361, 0.0], [0.0, 0.0, 33.581]], "sites_fractional": [["Ge", 0.9564, 0.0084, 0.4415], ["Ge", 0.2614, 0.2729, 0.418], ["Ge", 0.0247, 0.5254, 0.4198], ["Ge", 0.2145, 0.7501, 0.4231], ["Ge", 0.5105, 0.0068, 0.436], ["Ge", 0.7584, 0.2462, 0.4177], ["Ge", 0.4743, 0.4722, 0.4231], ["Ge", 0.774, 0.7854, 0.4209], ["Ge", 0.129, 0.3853, 0.377], ["Ge", 0.3768, 0.1118, 0.3859], ["Ge", 0.1193, 0.8773, 0.3745], ["Ge", 0.3752, 0.6365, 0.3841], ["Ge", 0.6173, 0.3672, 0.3796], ["Ge", 0.8906, 0.1175, 0.3794], ["Ge", 0.6252, 0.8968, 0.3828], ["Ge", 0.8701, 0.626, 0.3824], ["Ge", 0.0057, 0.2538, 0.3381], ["Ge", 0.2512, 0.0047, 0.3383], ["Ge", 0.9929, 0.7465, 0.3377], ["Ge", 0.2568, 0.5104, 0.3379], ["Ge", 0.4913, 0.2409, 0.3393], ["Ge", 0.755, 0.0007, 0.3379], ["Ge", 0.5065, 0.7572, 0.341], ["Ge", 0.7471, 0.4981, 0.3397], ["Ge", 0.125, 0.125, 0.296], ["Ge", 0.375, 0.375, 0.296], ["Ge", 0.125, 0.625, 0.296], ["Ge", 0.375, 0.875, 0.296], ["Ge", 0.625, 0.125, 0.296], ["Ge", 0.875, 0.375, 0.296], ["Ge", 0.625, 0.625, 0.296], ["Ge", 0.875, 0.875, 0.296], ["Ge", 0.0, 0.0, 0.2537], ["Ge", 0.25, 0.25, 0.2537], ["Ge", 0.0, 0.5, 0.2537], ["Ge", 0.25, 0.75, 0.2537], ["Ge", 0.5, 0.0, 0.2537], ["Ge", 0.75, 0.25, 0.2537], ["Ge", 0.5, 0.5, 0.2537], ["Ge", 0.75, 0.75, 0.2537], ["Ge", 0.125, 0.375, 0.2114], ["Ge", 0.375, 0.125, 0.2114], ["Ge", 0.125, 0.875, 0.2114], ["Ge", 0.375, 0.625, 0.2114], ["Ge", 0.625, 0.375, 0.2114], ["Ge", 0.875, 0.125, 0.2114], ["Ge", 0.625, 0.875, 0.2114], ["Ge", 0.875, 0.625, 0.2114], ["Ge", 0.0, 0.25, 0.1692], ["Ge", 0.25, 0.0, 0.1692], ["Ge", 0.0, 0.75, 0.1692], ["Ge", 0.25, 0.5, 0.1692], ["Ge", 0.5, 0.25, 0.1692], ["Ge", 0.75, 0.0, 0.1692], ["Ge", 0.5, 0.75, 0.1692], ["Ge", 0.75, 0.5, 0.1692], ["Ge", 0.125, 0.125, 0.1269], ["Ge", 0.375, 0.375, 0.1269], ["Ge", 0.125, 0.625, 0.1269], ["Ge", 0.375, 0.875, 0.1269], ["Ge", 0.625, 0.125, 0.1269], ["Ge", 0.875, 0.375, 0.1269], ["Ge", 0.625, 0.625, 0.1269], ["Ge", 0.875, 0.875, 0.1269], ["Ge", 0.9958, 0.0069, 0.0832], ["Ge", 0.2457, 0.2504, 0.083], ["Ge", 0.0085, 0.4952, 0.0845], ["Ge", 0.2479, 0.7499, 0.0867], ["Ge", 0.5027, 0.001, 0.0847], ["Ge", 0.7479, 0.244, 0.0834], ["Ge", 0.5018, 0.4955, 0.0847], ["Ge", 0.7539, 0.7461, 0.085], ["Ge", 0.1177, 0.3671, 0.037], ["Ge", 0.3753, 0.126, 0.0426], ["Ge", 0.1215, 0.8735, 0.0456], ["Ge", 0.3741, 0.625, 0.0467], ["Ge", 0.617, 0.3624, 0.0413], ["Ge", 0.8664, 0.1237, 0.0362], ["Ge", 0.6273, 0.8707, 0.0441], ["Ge", 0.8897, 0.6257, 0.0445], ["Ge", 0.9539, 0.2789, 0.9922], ["Ge", 0.2691, 0.9743, 0.0071], ["Ge", 0.9896, 0.7713, 0.0001], ["Ge", 0.2503, 0.5064, 0.0047], ["Ge", 0.5015, 0.2302, 0.9948], ["Ge", 0.764, 0.9641, 0.998], ["Ge", 0.479, 0.7656, 0.0059], ["Ge", 0.7648, 0.4861, 0.0119], ["O", 0.2597, 0.2482, 0.7878], ["B", 0.0292, 0.2413, 0.911], ["B", 0.6099, 0.6912, 0.623], ["O", 0.2559, 0.1844, 0.5124], ["B", 0.1814, 0.9324, 0.4807], ["O", 0.2634, 0.0949, 0.8961], ["O", 0.1161, 0.3245, 0.9146], ["B", 0.7194, 0.9794, 0.7557], ["B", 0.6628, 0.1105, 0.7008], ["O", 0.4704, 0.4732, 0.5665], ["O", 0.0097, 0.6457, 0.5533], ["B", 0.9313, 0.0768, 0.6126], ["B", 0.5457, 0.5666, 0.564], ["B", 0.7795, 0.1251, 0.4911], ["O", 0.1342, 0.6241, 0.4354], ["O", 0.3169, 0.343, 0.5814], ["O", 0.6926, 0.8621, 0.5298], ["O", 0.2366, 0.3403, 0.6452], ["O", 0.1527, 0.0281, 0.7622], ["B", 0.6064, 0.4718, 0.7342], ["B", 0.1555, 0.6863, 0.95], ["O", 0.1017, 0.4875, 0.7627], ["O", 0.2678, 0.5385, 0.5696], ["O", 0.3712, 0.7234, 0.7463], ["O", 0.6513, 0.5621, 0.9275], ["O", 0.5672, 0.1553, 0.7212], ["B", 0.2884, 0.3008, 0.8233], ["B", 0.2027, 0.0234, 0.9242], ["B", 0.0705, 0.7333, 0.5715], ["O", 0.9042, 0.1735, 0.6356], ["B", 0.1842, 0.4665, 0.7336], ["O", 0.43, 0.8619, 0.4408], ["O", 0.6418, 0.6817, 0.7938], ["O", 0.8702, 0.0624, 0.578], ["O", 0.7889, 0.5118, 0.6631], ["B", 0.5592, 0.594, 0.7931], ["O", 0.0333, 0.1344, 0.8066], ["B", 0.6872, 0.2693, 0.8766], ["O", 0.8351, 0.5384, 0.5405], ["B", 0.7715, 0.0908, 0.8564], ["O", 0.1162, 0.2847, 0.5902], ["O", 0.7777, 0.3456, 0.8838], ["O", 0.585, 0.3136, 0.8617], ["B", 0.7898, 0.4546, 0.8667], ["O", 0.3678, 0.8602, 0.9115], ["O", 0.7001, 0.179, 0.5938], ["B", 0.579, 0.8986, 0.5323], ["O", 0.3422, 0.7081, 0.8622], ["O", 0.5318, 0.6498, 0.8792], ["B", 0.5317, 0.2672, 0.7292], ["B", 0.7088, 0.2098, 0.6331], ["O", 0.4402, 0.2706, 0.9479], ["O", 0.3595, 0.4421, 0.974], ["O", 0.0726, 0.284, 0.5193], ["O", 0.6978, 0.5317, 0.8609], ["B", 0.285, 0.0784, 0.5278], ["O", 0.2413, 0.9746, 0.5131], ["O", 0.8511, 0.7368, 0.5205], ["B", 0.9682, 0.2494, 0.6586], ["B", 0.4445, 0.6568, 0.851], ["B", 0.8976, 0.6412, 0.5386], ["O", 0.4451, 0.6813, 0.4738], ["B", 0.9683, 0.1592, 0.8396], ["O", 0.4278, 0.2877, 0.7484], ["B", 0.4608, 0.0306, 0.8269], ["O", 0.3121, 0.381, 0.9072], ["O", 0.4555, 0.9479, 0.856], ["O", 0.7622, 0.9719, 0.8511], ["O", 0.0626, 0.7621, 0.9532], ["O", 0.2418, 0.6975, 0.9227], ["O", 0.4985, 0.1418, 0.8338], ["O", 0.8089, 0.9545, 0.7813], ["O", 0.1963, 0.0247, 0.8306], ["O", 0.4573, 0.6079, 0.8144], ["O", 0.8622, 0.3554, 0.4324], ["O", 0.5068, 0.0109, 0.9224], ["O", 0.7983, 0.7863, 0.823], ["B", 0.2781, 0.656, 0.5774], ["O", 0.2892, 0.1477, 0.7261], ["B", 0.4559, 0.8019, 0.4747], ["B", 0.3548, 0.4532, 0.5727], ["B", 0.2078, 0.8895, 0.6761], ["O", 0.6669, 0.6012, 0.9947], ["O", 0.8771, 0.8661, 0.9851], ["B", 0.8923, 0.4002, 0.4689], ["B", 0.9233, 0.5607, 0.8228], ["O", 0.5449, 0.7924, 0.618], ["O", 0.7224, 0.327, 0.642], ["B", 0.5193, 0.6, 0.491], ["O", 0.9673, 0.2113, 0.9444], ["B", 0.4935, 0.9499, 0.76], ["O", 0.1709, 0.3684, 0.7115], ["B", 0.7883, 0.9045, 0.8182], ["B", 0.1625, 0.313, 0.6759], ["O", 0.6098, 0.6006, 0.5965], ["O", 0.1994, 0.3267, 0.8494], ["O", 0.2778, 0.5424, 0.7291], ["B", 0.4348, 0.7972, 0.6025], ["B", 0.5965, 0.0311, 0.948], ["O", 0.1884, 0.9937, 0.6944], ["B", 0.4936, 0.2575, 0.8433], ["O", 0.6796, 0.1292, 0.6616], ["B", 0.808, 0.3946, 0.6579], ["B", 0.2221, 0.3208, 0.6052], ["O", 0.7073, 0.7573, 0.4684], ["O", 0.8827, 0.067, 0.4833], ["O", 0.3666, 0.371, 0.4393], ["O", 0.2025, 0.6623, 0.7816], ["B", 0.6119, 0.6241, 0.9597], ["O", 0.8494, 0.1559, 0.8345], ["O", 0.611, 0.9411, 0.7671], ["O", 0.9743, 0.4878, 0.4684], ["B", 0.1621, 0.2401, 0.4963], ["B", 0.21, 0.0564, 0.7282], ["O", 0.5457, 0.5024, 0.4694], ["B", 0.3684, 0.8159, 0.7206], ["O", 0.6929, 0.9593, 0.9505], ["O", 0.3838, 0.6921, 0.5928], ["O", 0.6046, 0.3589, 0.7197], ["B", 0.2845, 0.6421, 0.7524], ["O", 0.9177, 0.3545, 0.6686], ["B", 0.1128, 0.5836, 0.7874], ["B", 0.3665, 0.3646, 0.9429], ["B", 0.4472, 0.9403, 0.8965], ["B", 0.0593, 0.8941, 0.6196], ["B", 0.1297, 0.0671, 0.7996], ["B", 0.6242, 0.5803, 0.8883], ["O", 0.4262, 0.9991, 0.789], ["O", 0.2915, 0.8117, 0.6892], ["O", 0.21, 0.8196, 0.4703], ["B", 0.7575, 0.6872, 0.8043], ["B", 0.7688, 0.1223, 0.5672], ["O", 0.9489, 0.3776, 0.5656], ["O", 0.2024, 0.0331, 0.9636], ["O", 0.7348, 0.1301, 0.5283], ["O", 0.1015, 0.0022, 0.4607], ["B", 0.3175, 0.7573, 0.8986], ["O", 0.6732, 0.6841, 0.6571], ["O", 0.8532, 0.3946, 0.9799], ["O", 0.1438, 0.8502, 0.6443], ["O", 0.7, 0.1496, 0.8824], ["O", 0.0162, 0.1795, 0.8762], ["O", 0.7112, 0.1768, 0.4617], ["O", 0.9058, 0.8625, 0.4345], ["O", 0.4007, 0.326, 0.834], ["O", 0.8338, 0.5959, 0.7981], ["O", 0.5679, 0.4923, 0.7719], ["B", 0.193, 0.0268, 0.8702], ["O", 0.3722, 0.8696, 0.9907], ["B", 0.0493, 0.3139, 0.5577], ["O", 0.8451, 0.3631, 0.5039], ["O", 0.5237, 0.7053, 0.9591], ["O", 0.5663, 0.6192, 0.528], ["B", 0.327, 0.2254, 0.7543], ["O", 0.6437, 0.5631, 0.7116], ["O", 0.1526, 0.5942, 0.9767], ["B", 0.4307, 0.9858, 0.5716], ["O", 0.1905, 0.7336, 0.5718], ["O", 0.4423, 0.9086, 0.726], ["O", 0.4901, 0.8586, 0.5084], ["O", 0.1344, 0.956, 0.8978], ["B", 0.7493, 0.7823, 0.5061], ["O", 0.3802, 0.9025, 0.5953], ["O", 0.5976, 0.1194, 0.9767], ["O", 0.0175, 0.0047, 0.6258], ["O", 0.0138, 0.8243, 0.5901], ["B", 0.702, 0.582, 0.6765], ["B", 0.2108, 0.3436, 0.8898], ["O", 0.0796, 0.2265, 0.6707], ["O", 0.0358, 0.5981, 0.8177], ["O", 0.5477, 0.9759, 0.5612], ["O", 0.739, 0.0386, 0.721], ["O", 0.3655, 0.0773, 0.5576], ["O", 0.1532, 0.2605, 0.4566], ["B", 0.8772, 0.4265, 0.5373], ["O", 0.8996, 0.4846, 0.8536]]}, "definitions": "The barrier for holes is the channel's valence edge less the insulator's, and that for electrons is the insulator's conduction edge less the channel's. By our own rule, the glass's valence edge passes over one filled level for every 20 anions, which in oxides usually puts it 0.2 to 0.7 eV under the highest, and with nitrogen can put it further. Its conduction edge passes over up to as many empty levels that are spread over fewer than ten atoms.", "run_times": ["r²SCAN and HSE06 on the channel's crystal in our DFT code (8 atoms): 44 s on 16 vCPUs (Intel Xeon).", "melt, quench and vibrations of the glass with PET-MAD, 6 runs (130 atoms): 1,594 to 1,760 s each on 4 vCPUs (Intel Xeon).", "r²SCAN relaxation of the glass in our DFT code, 6 runs (130 atoms): 505 to 1,236 s each on 16 vCPUs (AMD EPYC, Intel Xeon).", "levels of the glass in our DFT code, once with HSE06 and twice with dielectric-dependent PBE0, 6 runs (130 atoms): 222 to 370 s each on 16 vCPUs (AMD EPYC, Intel Xeon).", "melt and quench of the insulator on the channel with PET-MAD, 10 runs (264 atoms): 1,296 to 1,881 s each on 16 vCPUs (AMD EPYC).", "r²SCAN relaxation of the stack in our DFT code, 10 runs (264 atoms): 231 to 494 s each on 16 vCPUs (AMD EPYC, Intel Xeon)."]}